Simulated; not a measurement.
{"formula": "ScHO", "space_group": "F-43m", "property": "effective masses", "method": {"name": "r²SCAN without spin–orbit coupling or phonons, as the bare bands' conductivity masses, averaged over each edge's carriers at 300 K", "program": "The DFT code and BoltzTraP2 26.3.1", "known_error": "In our tests against HSE06 with spin–orbit coupling, r²SCAN's mean masses were 8% off for the electrons of 12 semiconductors and 13% off for the holes of nine, which were mostly too light."}, "notes": ["The distance to the next band is the least at one k-point, among the states within 0.1 eV of the edge.", "Coordinates of k are in the reciprocal axes of the conventional cell.", "The remaining notes are on the crystal's structure and ground state.", "The gap in r²SCAN is typically 20 to 30% too narrow, by our tests."], "structure": {"cell": {"a": 4.893}, "sites": [["Sc", "4a", 0, 0, 0], ["O", "4c", 0.25, 0.25, 0.25], ["H", "4d", 0.75, 0.75, 0.75]], "relaxed_in": "r²SCAN", "starting_structure": "a calculated one from the Alexandria database"}, "values": {"electron_mass_mₑ": 0.93, "electron_density_of_states_mass_mₑ": 3.8, "effective_density_of_conduction_states_at_300_K_per_cm3": 1.8e+20, "conduction_bottom_at": "near k = (0.47, 0, 0)", "distance_to_the_next_conduction_band_eV": 1.19, "hole_mass_mₑ": 1.3, "hole_density_of_states_mass_mₑ": 5.8, "effective_density_of_valence_states_at_300_K_per_cm3": 3.5e+20, "valence_top_at": "near k = (0.39, 0.39, 0.39)", "distance_to_the_next_valence_band_eV": "over 3"}, "ground_state": {"method": "r²SCAN", "program": "dft", "energy_above_hull_meV_per_atom": 25, "magnetic_order": "none"}, "notes_on_the_results": {"notes": ["Holes, whose edge lies at a point near k = (0.39, 0.39, 0.39): 1.32 mₑ in all directions. Their density-of-states mass, with all bands and valleys, is 5.76 mₑ. At the edge's own wavevector, the next band lies 3.22 eV lower. Among the states within 0.1 eV of the edge, that vertical distance falls to about 3.07 eV."]}, "run_times": {"this_property": ["r²SCAN single point with band energies, 7 runs (3 atoms, 7×7×7 k-mesh): from 4 s (bands at 2 k-points) to 7 s (bands at 320 k-points) on 4 vCPUs (Intel Xeon), summing to 43 s.", "BoltzTraP2, band interpolation and Boltzmann transport (3 atoms, 2 bands, 631 irreducible k-points): 67 s on 4 vCPUs (Intel Xeon).", "Together these used 7.3 vCPU-minutes."]}}